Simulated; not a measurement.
{"formula": "ZrGeO4", "space_group": "I4_1/a", "property": "relaxed structure and ground state", "method": {"name": "RPBE", "program": "dft", "in_general": "The crystal is relaxed with density functional theory in a plane-wave PAW code, using RPBE, a GGA functional, with spin. DFT starts from a learned potential's guess (PET-MAD or PET-OMat) where that lies near the starting structure, and from the starting structure too where the guess goes far. A few collinear magnetic orders are tried wherever a moment survives, and the relaxation keeps the starting symmetry unless such an order lowers it. All this is at 0 K, for perfectly ordered crystals, without zero-point energy, spin–orbit coupling, a Hubbard U or long-range dispersion forces."}, "values": {"volume_Å3_per_atom": 11.01, "density_g_per_cm3": 5.73, "formation_energy_eV_per_atom": -2.315, "band_gap_eV": 3.72, "least_direct_gap_eV": 3.86, "magnetic_order": "none"}, "structure": {"origin_choice": 2, "cell": {"a": 4.941, "c": 10.828}, "sites": [["Zr", "4a", 0, 0.25, 0.125], ["Ge", "4b", 0, 0.25, 0.625], ["O", "16f", 0.1751, 0.0179, 0.2944]], "relaxed_in": "RPBE", "starting_structure": "a measured one from the Crystallography Open Database", "before_relaxation": {"space_group": "I4_1/a", "origin_choice": 2, "cell": {"a": 4.866, "c": 10.55}, "sites": [["Zr", "4a", 0, 0.25, 0.125], ["Ge", "4b", 0, 0.25, 0.625], ["O", "16f", 0.1726, 0.0164, 0.2928]]}}, "measured": ["Measured at an unlisted temperature: a = 4.866 Å and c = 10.550 Å (Ennaciri et al., Materials Research Bulletin 19, 793, 1984; COD 1542115). The relaxed volume is 5.8% larger. In the measured cell, the relaxed fractional coordinates put every atom within 0.03 Å of its measured place."], "notes_on_the_results": {"notes": ["Relaxed ZrGeO₄: space group I4_1/a, 12 atoms in the primitive cell, 11.01 Å³ per atom, 5.73 g/cm³", "Neighbours: Zr has 8 O (4 at 2.16 and 4 at 2.33 Å) [ZrO₈ triangular dodecahedron]. Ge has 4 O at 1.81 Å [GeO₄ tetrahedron, angles 103 to 122°]. O has 1 Ge at 1.81 Å and 2 Zr at 2.16 and 2.33 Å. The shortest Zr–Ge distance is 3.49 Å, Zr–Zr 3.66 Å and Ge–Ge 3.66 Å.", "Formation energy: −2.315 eV per atom, from hcp Zr (space group P6_3/mmc), Ge (space group Fd-3m) and O₂ molecules.", "Magnetism: no moments survive from a start with parallel spins.", "Band gap (RPBE): 3.72 eV, indirect, from Γ to a point near k = (0.56, 0.12, 0.03). The least direct gap is 3.86 eV, at a point near k = (0.58, 0.1, 0.03). Here k is in the reciprocal axes of the conventional cell."]}, "run_times": {"this_calculation": ["RPBE single point, 2 runs (12 atoms): 11 s (75 k-points, spin-polarised) and 14 s (288 k-points) on 4 vCPUs (Intel Xeon).", "RPBE relaxation (12 atoms, 75 k-points, 6 steps): 9 s on 4 vCPUs (Intel Xeon).", "RPBE single point with band energies, 3 runs (12 atoms, 75 k-points): from 11 s (bands at 19 k-points) to 24 s (bands at 81 k-points) on 4 vCPUs (Intel Xeon), summing to 47 s.", "Together these used 5.4 vCPU-minutes."]}}